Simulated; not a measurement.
{"formula": "Y3IrPt2Sn3", "space_group": "P-62m", "property": "plasma frequency and Fermi velocity", "method": {"name": "r²SCAN", "program": "The DFT code and BoltzTraP2 26.3.1", "known_error": "In our tests on 28 metals, its plasma frequencies missed the measured ones by 13% in the median and were mostly too high, most of all in the magnets Fe and FeSn, at 1.7 and 2.6 times the measured."}, "notes": ["BoltzTraP2 interpolated the bands from 108 irreducible k-points. The sums over the Fermi surface are at 300 K, without spin–orbit coupling. The plasma frequency is Drude's, unscreened. All electrons are taken to have one mean free path λ, which isn't calculated. Correlations that make electrons heavier are left out."], "values": {"plasma_frequency_eV": 3.62, "rms_fermi_velocity_1e5_m_per_s": 5.37, "resistivity_times_mean_free_path_1e-16_ohm_m2": 20.8, "lowest_plasma_frequency_eV": 3.08, "highest_plasma_frequency_eV": 4.51, "resistivity_times_mean_free_path_along_best_axis_1e-16_ohm_m2": 13.8, "resistivity_times_mean_free_path_along_worst_axis_1e-16_ohm_m2": 28.0}, "structure": {"cell": {"a": 7.458, "c": 4.01}, "sites": [["Y", "3f", 0.4048, 0, 0], ["Ir", "1a", 0, 0, 0], ["Pt", "2d", "1/3", "2/3", 0.5], ["Sn", "3g", 0.7453, 0, 0.5]], "relaxed_in": "r²SCAN", "starting_structure": "a calculated one from the Open Quantum Materials Database"}, "ground_state": {"method": "r²SCAN", "program": "dft", "energy_above_hull_meV_per_atom": 0, "magnetic_order": "none"}, "notes_on_the_results": {"notes": ["The plasma frequency is 3.08 eV in the ab plane and 4.51 along c, with a root mean square of 3.62. On their own k-mesh, these sums have 0.37 states per eV and atom at the Fermi level.", "The resistivity times λ is 28.0 × 10⁻¹⁶ Ω m² in the ab plane and 13.8 along c, with a harmonic mean of 20.8."]}, "run_times": {"this_property": ["r²SCAN single point with band energies, 2 runs (9 atoms, 270 k-points): 22 s (bands at 56 k-points) and 34 s (bands at 108 k-points) on 4 vCPUs (AMD EPYC).", "r²SCAN single point with band energies (9 atoms, 270 k-points, bands at 320 k-points): 26 s on 16 vCPUs (AMD EPYC).", "BoltzTraP2, band interpolation and Boltzmann transport, 2 runs (9 atoms, 6 bands): 4 s (56 irreducible k-points) and 6 s (108 irreducible k-points) on 4 vCPUs (AMD EPYC).", "Together these used 11 vCPU-minutes."]}}